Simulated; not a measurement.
{"formula": "Ba2PdUS6", "space_group": "C2/m", "property": "relaxed structure and formation energy", "method": {"name": "r²SCAN+rVV10", "program": "dft", "known_error": "On compounds of Pa to Cm in our tests, with or without rVV10, it missed over 50 measured formation enthalpies by 0.07 to 0.08 eV per atom and 147 volumes by 2.2% on average. Its competing phases and elements may have used any of our builds. Put on one zero, their energies agreed within 0.13 meV per atom in nine of ten, but about one magnetic run in fifty ended in another state."}, "notes": ["DFT took every step of the relaxation. No distortion of lower symmetry was looked for, except any that an order of spins or orbitals brings, so the crystal may be unstable against one.", "The values with spin–orbit coupling rest on a further run, with no atom moved. All the others leave it out. With Pa to Cm we haven't tested the coupling's effect on the formation energy against measurement, and it can differ much between functionals and between programs.", "The hull is built from a list of measured and predicted phases of these elements, in the same method. Most of those were relaxed by a learned potential and then loosely by DFT, which in a few left the potential's cell as it was.", "In our tests the cohesive energies of 22 transition metals missed by 0.4 eV per atom on average, and a compound carries its elements' errors in proportion.", "In our tests the cohesive energies of Th to Cm missed by up to 1 eV per atom.", "A label such as S1 counts that element's sites, in the structure's order.", "The formation energy is relative to bcc Ba, fcc Pd (ferromagnetic in r²SCAN+rVV10, unlike the real metal; the moments lower that metal by about 10 meV per Pd atom), α-U and orthorhombic S₈.", "Our list of phases has no other structure of this formula, so none was compared.", "Uranium has no stable isotope, so this crystal is radioactive.", "With spin–orbit coupling a gap in r²SCAN+rVV10 is usually too narrow, so it needn't be nearer the real one than the gap without."], "caution": "Some of these results are doubtful; see the notes after them.", "structure": {"cell": {"a": 12.768, "b": 6.751, "c": 6.924, "beta": 124.03}, "sites": [["Ba", "4i", 0.2564, 0, 0.7397], ["Pd", "2a", 0, 0, 0], ["U", "2d", 0, 0.5, 0.5], ["S", "4i", 0.2688, 0, 0.2015], ["S", "8j", 0.0364, 0.2388, 0.2768]], "relaxed_in": "r²SCAN+rVV10", "before_relaxation": {"source": "a calculated one from the Alexandria database", "space_group": "C2/m", "cell": {"a": 13.046, "b": 6.781, "c": 6.869, "beta": 121.02}, "sites": [["Ba", "4i", 0.2499, 0, 0.7275], ["Pd", "2a", 0, 0, 0], ["U", "2d", 0, 0.5, 0.5], ["S", "4i", 0.2808, 0, 0.211], ["S", "8j", 0.0435, 0.2375, 0.2826]]}}, "values": {"formation_energy_eV_per_atom": -1.611, "energy_above_hull_meV_per_atom": 63, "cohesive_energy_eV_per_atom": 4.95, "band_gap_eV": 0.54, "gap_is_direct": true, "least_direct_gap_eV": 0.54, "density_g_per_cm3": 5.45, "volume_Å3_per_atom": 24.74, "magnetic_order": "none", "formation_energy_with_spin_orbit_eV_per_atom": -1.628, "band_gap_with_spin_orbit_eV": 0.44, "least_direct_gap_with_spin_orbit_eV": 0.46, "dimensions_of_bonding": 3, "is_polar": false, "nearest_neighbours_Å": {"Pd–S": 2.34, "U–S": 2.48, "Ba–S": 3.11}, "neighbours": {"Ba": "12 S at 3.11 to 4.01 Å [distorted BaS₁₂ cuboctahedron]", "Pd": "6 S (4 at 2.34 and 2 at 2.89 Å) [PdS₄ square, angles 87 to 93°]", "U": "6 S (2 at 2.48 and 4 at 2.55 Å) [US₆ octahedron]", "S1": "1 U at 2.48 Å, 1 Pd at 2.89 Å and 4 Ba (1 at 3.11, 2 at 3.44 and 1 at 3.82 Å)", "S2": "1 Pd at 2.34 Å, 1 U at 2.55 Å and 4 Ba (2 at 3.23 to 3.27 and 2 at 3.85 to 4.01 Å)"}, "lowest_mixture_of_other_formulas": [{"formula": "BaPd2S4", "space_group": "P2_1/m", "share_of_atoms": 0.35, "formation_energy_eV_per_atom": -1.014, "structure_is_from": "the Materials Project"}, {"formula": "Ba2US4", "space_group": "Pbam", "share_of_atoms": 0.292, "formation_energy_eV_per_atom": -2.22, "structure_is_from": "Alexandria"}, {"formula": "Ba2US6", "space_group": "P4_2/nmc", "share_of_atoms": 0.225, "formation_energy_eV_per_atom": -1.781, "structure_is_from": "the Materials Project"}, {"formula": "BaU2S5", "space_group": "P2_1/c", "share_of_atoms": 0.133, "formation_energy_eV_per_atom": -2.038, "structure_is_from": "the Materials Project"}], "energy_above_that_mixture_meV_per_atom": 63}, "notes_on_the_results": {"notes": ["With a gap as narrow as this crystal's, r²SCAN+rVV10 can put the wrong valley lowest, as it does in Ge.", "Through its 12 S, Ba shares faces with 6 Ba, 4 Pd and 4 U, and corners with 12 Ba. Through its 6 S, Pd shares faces with 8 Ba, and corners with 6 U. Through its 6 S, U shares faces with 8 Ba, and corners with 6 Pd.", "Started from a learned potential's guess instead, DFT relaxes the crystal into another form, which isn't clearly lower.", "No moments survive from a start with parallel spins.", "The band gap is direct, at the zone-boundary point k = (0, 0, 0.5). The conduction bands are as low at a point near k = (0.55, 0.06, −0.47), to within 0.01 eV. Here k is in the reciprocal axes of the conventional cell.", "Spin–orbit coupling changes the gap by at most a third, and on average narrows the direct gaps by under a third of the least one, so the bands are taken not to be inverted by it.", "At its size, the gap in r²SCAN+rVV10 is typically 20 to 40% too narrow, by our tests, and can be under half the real one."]}, "run_times": {"relaxation_and_ground_state": ["The learned potential PET-OMat, first guess at the structure, which DFT may not use (10 atoms): 7 s on 4 vCPUs (AMD EPYC).", "r²SCAN+rVV10 single point, 3 runs (10 atoms): from 10 s (48 k-points) to 12 s (48 k-points, spin-polarised) on 4 vCPUs, summing to 33 s.", "r²SCAN+rVV10 single point, 5 runs (10 atoms): from 6 s (189 k-points) to 8 s (180 k-points) on 16 vCPUs (Intel Xeon), summing to 35 s.", "r²SCAN+rVV10 relaxation, 2 runs (10 atoms): 34 s (72 k-points, 5 steps) and 44 s (75 k-points, 11 steps) on 16 vCPUs (Intel Xeon).", "r²SCAN+rVV10 relaxation (10 atoms, 32 k-points, 8 steps): 84 s on 4 vCPUs (AMD EPYC).", "r²SCAN+rVV10 single point with band energies, 3 runs (10 atoms, 120 k-points): from 7 s (bands at 20 k-points) to 14 s (bands at 156 k-points) on 16 vCPUs (Intel Xeon), summing to 29 s.", "r²SCAN+rVV10+SOC single point with band energies, 2 runs (10 atoms, 48 k-points): 10 s (bands at 10 k-points) and 18 s (with a search for the band edges over many further k-points) on 16 vCPUs (Intel Xeon).", "Together these used 54 vCPU-minutes."]}}